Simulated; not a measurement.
{"formula": "Ca3SiO", "space_group": "Imma", "property": "point defect", "of": {"defect": "La on Ca's site", "site": ["Ca", "4e", 0, 0.25, 0.0361]}, "method": {"name": "r²SCAN supercell at one k-point, searched from several starting structures in PBEsol, corrected for its size, and set against HSE06's band edges", "program": "VASP 6.6.1, with our DFT code for the band edges and the permittivity, and pydefect 0.10.1 for the correction", "known_error": "Twenty donors' levels were 0.15 eV from measured ones on average, but the seven deeper than 0.1 eV were 0.4 off and the worst 1.4; formation energies were 0.5 eV off for Schottky and Frenkel pairs, nearly all in halides, and a like calculation of neutral oxygen vacancies was 0.8 eV off."}, "notes": ["Charges from +1 to −1 were calculated, in a supercell of 60 atoms whose images lie 11.5 Å apart. There, at one mean-value k-point, away from Γ, VASP relaxed eight defect structures with PBEsol, and then, with r²SCAN, the best at each charge that the defect held. A relaxation stops, often at its first step in the second functional, once it is predicted to gain under 4 meV more in the first or 8 meV in the second, and that gain is counted. One that runs out of steps may have up to 50 meV left. The size correction (after Kumagai and Oba) uses a static permittivity of 28 to 32 by axis, from our DFT code's perturbation theory with r²SCAN. That functional gives this crystal a direct gap of only 0.30 eV, so the permittivity is a rough one, from a coarse k-mesh that avoids the points of high symmetry. Of two sites it is on the one that is lowest at a charge of +1, by 0.03 eV in PBEsol. Its other charges were started only there, and on another site its levels may differ.", "O₂ is taken as no richer than at 1000 K and 1 bar, and all else is at 0 K.", "Only the nearest neighbours are listed, so longer bonds may be left out.", "The remaining notes are on the crystal's structure and ground state.", "A measured crystal that otherwise matches it is reported with a distortion to a lower symmetry, which the calculated one lacks."], "caution": "Some of these results are doubtful; see the notes after them.", "values": {"host_band_gap_eV": 0.59, "stable_charges": [1, 0], "transition_levels": [{"charges": "+1/0", "above_valence_band_eV": 0.59, "below_conduction_band_eV": 0.0, "kind": "shallow donor"}], "formation_energy_with_fermi_level_at_valence_band_top_eV": {"+1": 0.15, "0": 0.73}, "formation_energy_with_fermi_level_in_mid_gap_eV": 0.44, "growth_for_these_energies": {"favours_the_defect": "most", "chemical_potentials_from_elements_at_0_K_eV": {"La": -0.12, "Ca": 0.0}, "in_equilibrium_with": ["elemental Ca", "solid CaO from the Materials Project", "solid CaLa₂Si₂ (structure by analogy)"]}}, "structure": {"cell": {"a": 6.636, "b": 9.387, "c": 6.659}, "sites": [["Ca", "4e", 0, 0.25, 0.0361], ["Ca", "8g", 0.25, 0.5184, 0.25], ["Si", "4e", 0, 0.25, 0.501], ["O", "4a", 0, 0, 0]], "relaxed_in": "r²SCAN", "starting_structure": "a calculated one from the Materials Project"}, "ground_state": {"method": "r²SCAN", "program": "our DFT code", "energy_above_hull_meV_per_atom": 0, "magnetic_order": "none"}, "notes_on_the_results": {"notes": ["Aligned by the mean electrostatic potential, HSE06's valence-band top lies 0.17 eV below r²SCAN's, and its conduction-band bottom 0.11 eV above r²SCAN's, whose gap is 0.30 eV with the supercell's settings. Unless it is said below, a deep level stays put while those edges move, so its depth changes by that edge's shift.", "The level (+1/0) is shallow: no deeper state of its electron was found by a search that began in PBEsol, and a hydrogen-like model with a calculated band mass of 0.17 free-electron masses binds it by under 0.01 eV.", "At a charge of +1, it has 2 O at 2.41 Å and 3 Si at 3.08 to 3.29 Å, where Ca had 2 O at 2.36 Å and 3 Si at 3.10 to 3.33 Å.", "Where La has a partly filled d or f shell, its levels are less sure, since r²SCAN misplaces such a shell. At a charge of −1 the extra electrons spread widely from each of the search's usual starting structures that settled in PBEsol, whose conduction band lies too low. So three distorted starting structures were relaxed again at a k-point where that band lies 0.37 eV higher. None gave a settled structure with those electrons localised in the gap. A DX centre isn't ruled out.", "The remaining notes are on the crystal's structure and ground state.", "In r²SCAN, a gap as narrow as this crystal's is often half the real one, or less."]}, "run_times": {"this_property": ["Our DFT code, r²SCAN single point (10 atoms, 48 k-points): 4 s on 4 vCPUs (AMD EPYC).", "Our DFT code, HSE06 single point (10 atoms, 4×4×4 k-mesh): 19 s on 16 vCPUs (AMD EPYC).", "Our DFT code, r²SCAN single point with band energies (10 atoms, 108 k-points, bands at 4 k-points): 10 s on 4 vCPUs (AMD EPYC).", "Our DFT code, r²SCAN DFPT permittivity and Born charges with their ground state (10 atoms, 48 k-points): 64 s on 16 vCPUs (AMD EPYC).", "Our DFT code, r²SCAN DFPT Γ-point phonons with their ground state (10 atoms, 48 k-points): 5.3 min on 16 vCPUs (AMD EPYC).", "pydefect, finite-size charge corrections, 7 runs: 1 to 2 s each on 4 vCPUs (AMD EPYC), summing to 12 s.", "Its runs, timed or not, include those on the perfect crystal, and any on an element, but not those behind its hull of competing phases."]}}